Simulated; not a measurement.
{"series": "The ions of HfCp2(OH)ₙ, in the gas", "what_changes": "the number of OH ligands, n", "about": "These values are gathered from the members' own records, and the series may have further members that aren't given here. A pair of members is compared in the methods that have both. The methods disagree on it if two put it in opposite orders, each by more than any stated margin, and it's otherwise too close to tell if one is within that margin. Signs are counted likewise. A percentage is null where the mean size is within the margin. Agreement between methods doesn't show that they're right.", "quantities": [{"quantity": "the vertical ionisation energy, in eV", "methods_and_checks": ["Single points in PySCF, in a triple-zeta basis with diffuse functions (quadruple zeta for CCSD(T)), on ωB97X-D3(BJ) structures, with a shared spin–orbit shift and, unless the value is vertical, zero-point energy. A member may never have been made. The check that follows covers only the members that are marked as within it. On 24 measured vertical ionisation energies of transition metals' compounds (d⁰ and d¹⁰ halides and oxides, metallocenes and two carbonyls), ωB97M-V is off by a mean of 0.22 eV (2.3%), which passes the limit of 5% that was set beforehand, as do its trends."], "members": [{"member": "HfCp2", "note": "The singlet of HfCp2 lies too close to its triplet to be sure of its spin.", "ωB97M-V": 5.37, "PBE0-D3(BJ)": 5.5, "r²SCAN-D4": 5.61, "B2GP-PLYP-D3(BJ)": 5.45}, {"member": "HfCp2(OH)", "ωB97M-V": 5.53, "PBE0-D3(BJ)": 5.57, "r²SCAN-D4": 5.67, "B2GP-PLYP-D3(BJ)": 5.51}, {"member": "HfCp2(OH)2", "ωB97M-V": 8.44, "PBE0-D3(BJ)": 8.12, "r²SCAN-D4": 7.92, "B2GP-PLYP-D3(BJ)": 8.27}], "agreement": {"margin": 0.05, "all methods": {"on_each_member's_sign": {"agree": 3, "disagree": 0}, "on_each_pair's_order": {"agree": 3, "disagree": 0}}, "PBE0-D3(BJ) against ωB97M-V": {"on_each_member's_sign": {"agree": 3, "disagree": 0}, "on_each_pair's_order": {"agree": 3, "disagree": 0}, "mean_difference": -0.05, "mean_absolute_difference_as_percent_of_the_mean_size": 2.5, "mean_absolute_difference_in_changes_between_members_as_percent_of_their_mean_size": 14.7}, "r²SCAN-D4 against ωB97M-V": {"on_each_member's_sign": {"agree": 3, "disagree": 0}, "on_each_pair's_order": {"agree": 3, "disagree": 0}, "mean_difference": -0.0467, "mean_absolute_difference_as_percent_of_the_mean_size": 4.7, "mean_absolute_difference_in_changes_between_members_as_percent_of_their_mean_size": 24.8}, "B2GP-PLYP-D3(BJ) against ωB97M-V": {"on_each_member's_sign": {"agree": 3, "disagree": 0}, "on_each_pair's_order": {"agree": 3, "disagree": 0}, "mean_difference": -0.0367, "mean_absolute_difference_as_percent_of_the_mean_size": 1.4, "mean_absolute_difference_in_changes_between_members_as_percent_of_their_mean_size": 8.1}}}, {"quantity": "the adiabatic ionisation energy, in eV", "methods_and_checks": ["Single points in PySCF, in a triple-zeta basis with diffuse functions (quadruple zeta for CCSD(T)), on ωB97X-D3(BJ) structures, with a shared spin–orbit shift and, unless the value is vertical, zero-point energy. A member may never have been made. Each ion has the lowest form that any start reached. Other isomers weren't searched for, and may lie lower. The check that follows covers only the members that are marked as within it. On 23 measured adiabatic ionisation energies of transition metals' compounds (small oxides, carbonyls, Cp compounds and three monofluorides), ωB97M-V is off by a mean of 0.22 eV (2.9%), which passes the limit of 5% that was set beforehand, as do its trends."], "members": [{"member": "HfCp2", "note": "The singlet of HfCp2 lies too close to its triplet to be sure of its spin.", "ωB97M-V": 5.23, "PBE0-D3(BJ)": 5.31, "r²SCAN-D4": 5.39, "B2GP-PLYP-D3(BJ)": 5.29}, {"member": "HfCp2(OH)", "ωB97M-V": 5.46, "PBE0-D3(BJ)": 5.51, "r²SCAN-D4": 5.61, "B2GP-PLYP-D3(BJ)": 5.46}, {"member": "HfCp2(OH)2", "ωB97M-V": 7.78, "PBE0-D3(BJ)": 7.59, "r²SCAN-D4": 7.46, "B2GP-PLYP-D3(BJ)": 7.75}], "agreement": {"margin": 0.05, "all methods": {"on_each_member's_sign": {"agree": 3, "disagree": 0}, "on_each_pair's_order": {"agree": 3, "disagree": 0}}, "PBE0-D3(BJ) against ωB97M-V": {"on_each_member's_sign": {"agree": 3, "disagree": 0}, "on_each_pair's_order": {"agree": 3, "disagree": 0}, "mean_difference": -0.02, "mean_absolute_difference_as_percent_of_the_mean_size": 1.7, "mean_absolute_difference_in_changes_between_members_as_percent_of_their_mean_size": 10.6}, "r²SCAN-D4 against ωB97M-V": {"on_each_member's_sign": {"agree": 3, "disagree": 0}, "on_each_pair's_order": {"agree": 3, "disagree": 0}, "mean_difference": -0.00333, "mean_absolute_difference_as_percent_of_the_mean_size": 3.4, "mean_absolute_difference_in_changes_between_members_as_percent_of_their_mean_size": 18.8}, "B2GP-PLYP-D3(BJ) against ωB97M-V": {"on_each_member's_sign": {"agree": 3, "disagree": 0}, "on_each_pair's_order": {"agree": 3, "disagree": 0}, "mean_difference": 0.01, "mean_absolute_difference_as_percent_of_the_mean_size": 0.5, "mean_absolute_difference_in_changes_between_members_as_percent_of_their_mean_size": 3.5}}}, {"quantity": "the adiabatic electron affinity, in eV", "methods_and_checks": ["Single points in PySCF, in a triple-zeta basis with diffuse functions (quadruple zeta for CCSD(T)), on ωB97X-D3(BJ) structures, with a shared spin–orbit shift and, unless the value is vertical, zero-point energy. A member may never have been made. Each ion has the lowest form that any start reached. Other isomers weren't searched for, and may lie lower. The check that follows covers only the members that are marked as within it. On 36 measured adiabatic electron affinities of transition metals' compounds (mostly oxides and carbonyls, with only two halides), ωB97M-V is off by a mean of 0.20 eV (9.8%), which passes the limit of 12% that was set beforehand, as do its trends."], "members": [{"member": "HfCp2", "note": "HfCp2⁻ holds its electron so weakly that more diffuse functions might bind it markedly more. The singlet of HfCp2 lies too close to its triplet to be sure of its spin.", "ωB97M-V": 0.09, "PBE0-D3(BJ)": 0.3, "r²SCAN-D4": 0.37, "B2GP-PLYP-D3(BJ)": 0.19}, {"member": "HfCp2(OH)", "note": "In ωB97M-V the anion lies above the neutral and a free electron, so it's at best metastable. HfCp2(OH)⁻ holds its electron so weakly that more diffuse functions might bind it markedly more.", "ωB97M-V": -0.05, "PBE0-D3(BJ)": -0.02, "r²SCAN-D4": 0.02, "B2GP-PLYP-D3(BJ)": 0.08}, {"member": "HfCp2(OH)2", "note": "In ωB97M-V the anion lies above the neutral and a free electron, so it's at best metastable. HfCp2(OH)2⁻ holds its electron so weakly that more diffuse functions might bind it markedly more.", "ωB97M-V": -0.52, "PBE0-D3(BJ)": -0.42, "r²SCAN-D4": -0.37, "B2GP-PLYP-D3(BJ)": -0.51}], "agreement": {"margin": 0.05, "all methods": {"on_each_member's_sign": {"agree": 2, "disagree": 0, "too_close_to_tell": 1}, "on_each_pair's_order": {"agree": 3, "disagree": 0}}, "PBE0-D3(BJ) against ωB97M-V": {"on_each_member's_sign": {"agree": 2, "disagree": 0, "too_close_to_tell": 1}, "on_each_pair's_order": {"agree": 3, "disagree": 0}, "mean_difference": 0.113, "mean_absolute_difference_as_percent_of_the_mean_size": 51.5, "mean_absolute_difference_in_changes_between_members_as_percent_of_their_mean_size": 29.5}, "r²SCAN-D4 against ωB97M-V": {"on_each_member's_sign": {"agree": 2, "disagree": 0, "too_close_to_tell": 1}, "on_each_pair's_order": {"agree": 3, "disagree": 0}, "mean_difference": 0.167, "mean_absolute_difference_as_percent_of_the_mean_size": 75.8, "mean_absolute_difference_in_changes_between_members_as_percent_of_their_mean_size": 34.4}, "B2GP-PLYP-D3(BJ) against ωB97M-V": {"on_each_member's_sign": {"agree": 2, "disagree": 0, "too_close_to_tell": 1}, "on_each_pair's_order": {"agree": 3, "disagree": 0}, "mean_difference": 0.08, "mean_absolute_difference_as_percent_of_the_mean_size": 36.4, "mean_absolute_difference_in_changes_between_members_as_percent_of_their_mean_size": 19.7}}}, {"quantity": "the peak of the total cross section for ionisation by electrons, in Å²", "methods_and_checks": ["The binary-encounter-Bethe (BEB) model, on PySCF's Hartree–Fock orbitals with its threshold moved to DFT's ionisation energy, or on G₀W₀'s levels from ωB97X-D3(BJ). Both have core potentials beyond Ne. On 1 measured peak cross section of a transition metal's compound, BEB on Hartree–Fock's levels is off by 0.30 Å² (2.0%), but that is too few to judge."], "members": [{"member": "HfCp2", "note": "The singlet of HfCp2 lies too close to its triplet to be sure of its spin.", "BEB on Hartree–Fock's levels": 27.5, "BEB on G₀W₀'s levels": 31.4}, {"member": "HfCp2(OH)", "BEB on Hartree–Fock's levels": 28.1, "BEB on G₀W₀'s levels": 32.1}, {"member": "HfCp2(OH)2", "BEB on Hartree–Fock's levels": 28.3, "BEB on G₀W₀'s levels": 32.8}], "agreement": {"BEB on G₀W₀'s levels against BEB on Hartree–Fock's levels": {"on_each_member's_sign": {"agree": 3, "disagree": 0}, "on_each_pair's_order": {"agree": 3, "disagree": 0}, "mean_difference": 4.13, "mean_absolute_difference_as_percent_of_the_mean_size": 14.8, "mean_absolute_difference_in_changes_between_members_as_percent_of_their_mean_size": 75.0}}}, {"quantity": "the mean static electronic polarisability, in Å³", "methods_and_checks": ["ωB97M-V without its VV10 term, in PySCF, with all electrons in x2c-TZVPPall and diffuse functions. The polarisability is the electronic part alone, from the dipole in small static fields. The check that follows covers only the members that are marked as within it. On 16 measured polarisabilities (of hydrides, halides, three metallocenes and OsO4), ωB97M-V is off by a mean of 0.31 Å³ (3.6%), which passes the limit of 6% that was set beforehand, as do its trends."], "members": [{"member": "HfCp2", "note": "The singlet of HfCp2 lies too close to its triplet to be sure of its spin.", "ωB97M-V": 23.3}, {"member": "HfCp2(OH)", "ωB97M-V": 21.5}, {"member": "HfCp2(OH)2", "ωB97M-V": 21.6}]}]}